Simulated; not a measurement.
{"formula": "Cu2ZnSiTeSe3", "space_group": "Cm", "property": "elastic stiffness", "method": {"name": "r²SCAN, from the stresses under strains of about 1% with the atoms relaxed, at 0 K", "program": "dft", "known_error": "In our tests of r²SCAN on semiconductors and insulators without moments, the bulk modulus was typically 6% from the measured one (167 crystals), and the shear modulus 4%, mostly too high (57)."}, "notes": ["The constants are the independent ones, in Voigt's notation, with x along a and y in the plane of a and b.", "The first three moduli are a polycrystal's, as Hill's means of Reuss's and Voigt's bounds, and they give the sound speeds and the Debye temperature. The hydrostatic bulk modulus is a single crystal's, in the limit of zero pressure. The minimum conductivity is Cahill's estimate of what vibrations alone would carry in the same solid fully disordered, at high temperature, and isn't the crystal's.", "An elastically stable crystal can still have unstable vibrations.", "The values leave out spin–orbit coupling.", "The remaining notes are on the crystal's structure and ground state.", "r²SCAN puts Cu's and Ag's filled d levels too high, so such a compound's gap is typically 0.6 to 1.1 eV too narrow, and can close."], "values": {"bulk_modulus_GPa": 66.9, "shear_modulus_GPa": 30.2, "young_modulus_GPa": 78.7, "poisson_ratio": 0.3, "elastically_stable": true, "elastic_constants_GPa": {"C11": 117, "C12": 32.5, "C13": 54.3, "C22": 110, "C23": 54.6, "C33": 91.9, "C44": 41.9, "C55": 41.1, "C66": 19.3, "C15": 0.1, "C25": -0.7, "C35": 0.3, "C46": -0.8}, "density_g_per_cm3": 5.42, "hydrostatic_bulk_modulus_GPa": 66.9, "bulk_modulus_bounds_GPa": [66.9, 66.9], "shear_modulus_bounds_GPa": [28.1, 32.3], "universal_anisotropy_index": 0.76, "bulk_over_shear_modulus": 2.22, "young_moduli_along_x_y_z_GPa": [85.3, 77.2, 51.2], "linear_compressibilities_along_x_y_z_per_TPa": [4.78, 5.24, 4.94], "longitudinal_sound_speed_km_per_s": 4.45, "transverse_sound_speed_km_per_s": 2.36, "mean_sound_speed_km_per_s": 2.64, "debye_temperature_K": 279, "minimum_lattice_thermal_conductivity_W_per_m_K": 0.64}, "structure": {"cell": {"a": 8.013, "b": 7.932, "c": 6.888, "beta": 124.97}, "sites": [["Cu", "4b", 0, 0.2351, 0], ["Zn", "2a", 0.4957, 0, 0.4789], ["Si", "2a", 0.9779, 0, 0.4797], ["Te", "2a", 0.3614, 0, 0.7488], ["Se", "2a", 0.873, 0, 0.7303], ["Se", "4b", 0.3649, 0.264, 0.2343]], "relaxed_in": "r²SCAN", "starting_structure": "a calculated one from the Open Quantum Materials Database"}, "ground_state": {"method": "r²SCAN", "program": "dft", "energy_above_hull_meV_per_atom": 30, "magnetic_order": "none"}, "run_times": {"this_property": ["r²SCAN relaxation in a fixed cell for the elastic constants, 9 runs (8 atoms, 288 k-points): from 18 s (3 steps) to 60 s (5 steps) on 16 vCPUs (AMD EPYC), summing to 5.7 min."]}}